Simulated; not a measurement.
{"formula": "InF3", "space_group": "R-3c", "property": "relaxed structure and ground state", "method": {"name": "r²SCAN", "program": "ABINIT 10.8.3", "in_general": "The crystal is relaxed with density functional theory in ABINIT, a plane-wave PAW code, using r²SCAN, a meta-GGA functional, with spin. DFT starts from a learned potential's guess (PET-MAD or PET-OMat) where that lies near the starting structure, and from the starting structure too where the guess goes far. A few collinear magnetic orders are tried wherever a moment survives, and the relaxation keeps the starting symmetry unless such an order lowers it. All this is at 0 K, for perfectly ordered crystals, without zero-point energy, spin–orbit coupling, a Hubbard U or long-range dispersion forces. ABINIT's PAW files are the JTH set, which was made with PBE.", "caveats": ["With this program's PAW files, the formation energies of some oxides, nitrides and fluorides lay 0.04 to 0.07 eV per atom from another program's in tests."]}, "structure": {"cell": {"a": 5.326, "c": 14.576}, "sites": [["In", "6b", 0, 0, 0], ["F", "18e", 0.3717, 0, 0.25]], "relaxed_in": "r²SCAN", "starting_structure": "a measured one from the Crystallography Open Database", "before_relaxation": {"space_group": "R-3c", "cell": {"a": 5.41, "c": 14.377}, "sites": [["In", "6b", 0, 0, 0], ["F", "18e", 0.3916, 0, 0.25]]}}, "values": {"volume_Å3_per_atom": 14.92, "density_g_per_cm3": 4.78, "formation_energy_eV_per_atom": -2.803, "band_gap_eV": 5.11, "least_direct_gap_eV": 5.15, "magnetic_order": "none"}, "measured": ["Measured at an unlisted temperature: a = 5.410 Å and c = 14.377 Å (Hoppe and Kissel, Journal of Fluorine Chemistry 24, 327, 1984; COD 1535574). The relaxed volume is 1.7% smaller. In the measured cell, the relaxed fractional coordinates put every atom within 0.11 Å of its measured place."], "notes_on_the_results": {"notes": ["Relaxed InF₃: space group R-3c, 8 atoms in the primitive cell, 14.92 Å³ per atom, 4.78 g/cm³", "Neighbours: In has 6 F at 2.08 Å [InF₆ octahedron]. F has 2 In at 2.08 Å (142° apart). The shortest In–In distance is 3.92 Å.", "DFT ends in this structure both from the starting structure and from a learned potential's guess.", "Formation energy: −2.803 eV per atom, from fcc In (space group Fm-3m) and F₂ molecules.", "Magnetism: no moments survive from a start with parallel spins.", "Band gap (r²SCAN): 5.11 eV, indirect, from the zone-boundary point k = (0, 0.5, 1) to Γ. The least direct gap is 5.15 eV, at Γ. Here k is in the reciprocal axes of the conventional cell."]}, "run_times": {"this_calculation": ["ABINIT, r²SCAN single point, 3 runs (8 atoms): from 86 s (50 k-points, spin-polarised, light settings) to 97 s (196 k-points) on 16 vCPUs (AMD EPYC), summing to 4.5 min.", "The learned potential PET-OMat, finite-difference Hessian to precondition DFT's relaxation, 2 runs (8 atoms): 11 to 12 s each on 4 vCPUs (AMD EPYC).", "ABINIT, r²SCAN relaxation, 2 runs (8 atoms, 5 steps): 4.1 min (50 k-points) and 5.4 min (3×3×3 k-mesh) on 16 vCPUs (AMD EPYC).", "ABINIT, r²SCAN single point with band energies (8 atoms, 108 k-points, bands at 74 k-points): 99 s on 16 vCPUs (AMD EPYC).", "Together these used 4.2 vCPU-hours."]}}